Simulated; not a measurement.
{"material": "amorphous Si₈₉Al₁₁ oxynitride with 10% N", "family": "silicate glasses and oxynitrides", "design": {"base": "Si", "second": "Al", "second_percent": 11, "third": null, "third_percent": 0, "fourth": null, "fourth_percent": 0, "nitrogen": 10}, "nominal_atomic_percent": {"Al": 3.86, "N": 6.49, "O": 58.45, "Si": 31.2}, "method": "One cell of this glass, which learned potentials quenched from the melt and DFT then relaxed. One cell's values scatter about the glass's. Springs kept the hot anions from pairing. So fast a quench leaves more disorder than a real glass has, and the composition may really crystallise or unmix. VASP then calculated the cells in r²SCAN+rVV10 at one k-point, without spin. A cell counts as relaxed if no force is over 0.15 eV/Å. A learned potential proposes how the ions follow a strain or a field, and directions in which it slides are pinned. That can leave one cell's modulus a fifth too high. The moduli are Voigt's averages, an upper bound. Neighbours are counted within 1.32 times the cation's usual distance to its three nearest anions, and their means are over the cations. The mean bond length averages each kind of bond's median. The formation energy is from the elements' crystals and molecules, whose runs had their own cutoff and k-meshes, with no correction. The electrons' responses are plain r²SCAN's. The spectrum is of independent electrons on a finer mesh, with the empty bands raised by HSE06's shift. Tauc's line is fitted where α is 30,000 to 200,000 per cm, and no gap is given where it ends well below the cells' lowest transitions. The index is at 633 nm, from ε∞ in a finite field, with that spectrum's dispersion.", "check_against_measurements": {"summary": "Against measurements on dense films and bulk glasses of oxides and oxynitrides, this method's mean error, and its root-mean-square error in a change, were: density 1% low and 5% (45 cases); Young's modulus 18% low and 21% (29 cases); index 1% high and 3% (34 cases); dielectric constant κ 3% low and 37% (76 cases); Tauc gap 13% low and 23% (31 cases, and 1 with no value). Over amorphous materials of all sorts, they were 1% high and 2% for 50 bond lengths, and 1% high and 13% for 53 coordination numbers. No formation energy or thermal conductivity was compared.", "properties": {"density": {"bar": "met", "least_change_taken_as_resolved": "12%"}, "Young's modulus": {"bar": "missed, with an error in a change of 21% (23% among films), against a bar of 11% and 64% for predicting no change", "least_change_taken_as_resolved": "26%"}, "refractive index": {"bar": "missed, with an error in a change of 4.1% among films, against a bar of 3.5% and 19% for predicting no change", "least_change_taken_as_resolved": "7%"}, "dielectric constant κ": {"bar": "missed, with an error in a change of 37% (45% among films), against a bar of 15% and 90% for predicting no change", "least_change_taken_as_resolved": "57%"}, "Tauc gap": {"bar": "missed, with an error in a change of 23%, against a bar of 9% and 39% for predicting no change", "least_change_taken_as_resolved": "26%"}, "mean bond length": {"bar": "missed, with an error in a change of 2.7% among films, against a bar of 2% and 22% for predicting no change", "least_change_taken_as_resolved": "4%"}, "mean coordination number": {"bar": "missed, with an error in a change of 13% (15% among films), against a bar of 10% and 69% for predicting no change", "least_change_taken_as_resolved": "17%"}}}, "atoms_in_the_cell": {"Al": 3, "N": 7, "O": 58, "Si": 32}, "density_g_per_cm3": 2.455, "youngs_modulus_gpa": 84.706, "mean_coordination": 3.971, "mean_bond_length_angstrom": 1.649, "formation_energy_ev_per_atom": -2.696, "static_dielectric_constant": 4.546, "refractive_index": 1.557, "tauc_gap_ev": 6.553, "bulk_modulus_gpa": 47.26, "shear_modulus_gpa": 35.257, "electronic_dielectric_constant": 2.392, "hse06_gap_between_levels_at_gamma_ev": 4.866, "failures": [], "structure_from_the_learned_potential": {"cubic_cell_side_angstrom": 11.115, "positions_angstrom": {"Al": [[10.25, 1.33, 1.07], [5.97, 5.365, 4.849], [3.245, 6.091, 1.223]], "N": [[9.094, 5.03, 3.03], [1.211, 7.741, 8.948], [2.993, 10.661, 1.934], [5.523, 3.375, 10.311], [1.526, 6.255, 6.353], [4.445, 5.626, 6.064], [3.733, 1.516, 0.612]], "O": [[6.862, 4.485, 1.34], [6.502, 3.785, 7.662], [3.178, 7.776, 1.947], [9.569, 4.419, 0.733], [5.219, 8.122, 5.613], [5.56, 1.704, 6.462], [1.07, 11.0, 4.374], [10.163, 2.437, 2.42], [7.833, 8.922, 7.325], [8.133, 6.681, 0.901], [5.457, 6.397, 3.522], [8.935, 0.291, 1.392], [5.964, 10.843, 4.873], [10.168, 9.923, 3.185], [7.631, 5.908, 5.156], [9.117, 8.94, 0.929], [5.017, 9.016, 3.247], [2.469, 4.479, 4.516], [10.134, 9.257, 8.421], [1.74, 0.774, 7.699], [2.625, 3.401, 10.311], [9.815, 0.882, 4.931], [3.136, 10.342, 9.293], [7.58, 8.205, 9.898], [10.174, 9.631, 5.84], [8.466, 3.649, 9.437], [10.173, 6.961, 4.841], [3.609, 0.858, 4.676], [6.15, 3.66, 4.919], [1.449, 2.202, 5.524], [7.582, 9.738, 3.023], [3.987, 1.627, 8.935], [10.141, 4.79, 5.679], [0.084, 4.334, 9.74], [2.463, 5.484, 8.809], [5.662, 0.236, 2.285], [8.122, 2.469, 6.152], [9.972, 7.281, 10.162], [2.141, 2.13, 2.984], [1.864, 6.332, 0.169], [4.049, 10.886, 6.939], [0.649, 4.45, 2.628], [3.549, 8.098, 10.331], [10.543, 2.051, 7.196], [10.31, 6.758, 7.526], [8.774, 0.188, 7.278], [3.525, 7.608, 7.619], [1.401, 8.941, 0.386], [6.777, 5.416, 9.95], [5.564, 9.327, 8.808], [1.582, 3.362, 7.858], [10.114, 2.113, 10.665], [0.832, 0.889, 0.996], [3.146, 4.521, 2.001], [4.756, 5.913, 0.458], [3.099, 7.193, 4.365], [4.978, 10.137, 0.057], [6.128, 7.036, 7.846]], "Si": [[4.86, 7.081, 6.83], [8.916, 10.007, 2.124], [10.646, 7.758, 8.761], [9.112, 5.668, 4.652], [1.019, 2.097, 7.09], [4.826, 0.499, 5.722], [6.831, 8.354, 8.471], [9.293, 1.431, 6.378], [10.259, 3.991, 2.342], [5.844, 4.866, 0.081], [8.251, 5.249, 1.557], [9.22, 9.758, 7.183], [9.84, 3.609, 10.293], [2.908, 5.851, 5.313], [4.675, 7.675, 4.112], [6.58, 2.936, 6.261], [6.853, 3.963, 9.206], [4.342, 9.419, 9.841], [2.054, 1.17, 4.474], [10.572, 10.605, 4.586], [4.024, 2.527, 10.299], [2.127, 3.953, 3.045], [2.515, 9.12, 1.521], [8.684, 7.806, 11.002], [4.52, 0.075, 1.18], [2.292, 1.091, 1.483], [6.092, 10.213, 3.389], [10.931, 6.199, 6.112], [1.652, 4.165, 9.255], [1.938, 7.71, 10.481], [2.159, 6.78, 7.877], [3.234, 0.392, 8.194]]}}, "structure_relaxed_by_dft": {"cubic_cell_side_angstrom": 11.07, "positions_angstrom": {"Al": [[10.211, 1.313, 1.046], [5.921, 5.335, 4.809], [3.24, 6.071, 1.226]], "N": [[9.05, 4.991, 3.023], [1.198, 7.715, 8.922], [2.989, 10.628, 1.949], [5.496, 3.384, 10.231], [1.506, 6.23, 6.338], [4.422, 5.603, 6.033], [3.739, 1.519, 0.611]], "O": [[6.814, 4.448, 1.338], [6.476, 3.818, 7.591], [3.164, 7.743, 1.966], [9.512, 4.391, 0.723], [5.209, 8.082, 5.574], [5.534, 1.701, 6.456], [1.093, 10.939, 4.364], [10.135, 2.408, 2.406], [7.803, 8.874, 7.293], [8.076, 6.654, 0.923], [5.404, 6.358, 3.478], [8.893, 0.285, 1.383], [5.967, 10.788, 4.875], [10.16, 9.872, 3.168], [7.574, 5.878, 5.138], [9.117, 8.89, 0.929], [4.999, 8.994, 3.224], [2.447, 4.465, 4.492], [10.079, 9.231, 8.423], [1.713, 0.766, 7.67], [2.608, 3.388, 10.285], [9.788, 0.871, 4.907], [3.108, 10.291, 9.274], [7.543, 8.184, 9.875], [10.154, 9.584, 5.836], [8.433, 3.637, 9.36], [10.116, 6.934, 4.818], [3.62, 0.863, 4.65], [6.098, 3.629, 4.854], [1.447, 2.198, 5.496], [7.576, 9.669, 3.026], [3.964, 1.617, 8.889], [10.086, 4.758, 5.663], [0.085, 4.342, 9.696], [2.484, 5.475, 8.779], [5.673, 0.253, 2.29], [8.081, 2.467, 6.095], [9.919, 7.211, 10.127], [2.136, 2.125, 2.97], [1.84, 6.298, 0.194], [4.026, 10.822, 6.912], [0.65, 4.436, 2.59], [3.534, 8.043, 10.294], [10.49, 2.069, 7.168], [10.242, 6.736, 7.499], [8.73, 0.195, 7.248], [3.51, 7.603, 7.576], [1.388, 8.912, 0.405], [6.777, 5.412, 9.908], [5.536, 9.291, 8.771], [1.589, 3.363, 7.825], [10.078, 2.107, 10.602], [0.839, 0.89, 0.97], [3.157, 4.491, 1.982], [4.74, 5.912, 0.437], [3.069, 7.174, 4.36], [4.959, 10.077, 0.08], [6.104, 6.995, 7.818]], "Si": [[4.841, 7.055, 6.8], [8.9, 9.957, 2.118], [10.592, 7.724, 8.739], [9.058, 5.637, 4.638], [1.013, 2.101, 7.062], [4.819, 0.486, 5.711], [6.801, 8.317, 8.443], [9.252, 1.435, 6.343], [10.215, 3.963, 2.328], [5.821, 4.853, 0.07], [8.199, 5.215, 1.561], [9.183, 9.721, 7.166], [9.797, 3.6, 10.228], [2.884, 5.824, 5.3], [4.643, 7.65, 4.073], [6.541, 2.934, 6.212], [6.823, 3.967, 9.14], [4.321, 9.37, 9.815], [2.063, 1.165, 4.453], [10.552, 10.548, 4.574], [4.01, 2.516, 10.252], [2.124, 3.934, 3.02], [2.493, 9.091, 1.552], [8.646, 7.763, 10.971], [4.522, 0.083, 1.192], [2.296, 1.089, 1.464], [6.093, 10.175, 3.382], [10.872, 6.171, 6.095], [1.656, 4.165, 9.224], [1.921, 7.676, 10.457], [2.151, 6.768, 7.853], [3.207, 0.377, 8.166]]}}, "run_times": ["melt and quench on the learned potential PET-MAD-S 1.6 (with VASP's single points, to correct its pressure), 6 runs (97 to 100 atoms): 5,489 to 6,370 s each on 4 vCPUs (AMD EPYC).", "r²SCAN+rVV10 relaxation in VASP, 6 runs (97 to 100 atoms): 258 to 572 s each on 16 vCPUs (AMD EPYC).", "r²SCAN response to a field in VASP, 4 runs (97 to 100 atoms): 805 to 2,055 s each on 16 vCPUs (AMD EPYC, Intel Xeon).", "r²SCAN response to a field in VASP (again, by damped steps, as the Born charges had missed their sum rule), 3 runs (97 to 100 atoms): 1,116 to 1,960 s each on 16 vCPUs (AMD EPYC, Intel Xeon).", "r²SCAN+rVV10 force constants in VASP, 4 runs (97 to 100 atoms): 421 to 723 s each on 16 vCPUs (AMD EPYC).", "r²SCAN+rVV10 elastic constants in VASP, 6 runs (97 to 100 atoms): 551 to 983 s each on 16 vCPUs (AMD EPYC).", "HSE06 levels in VASP, 4 runs (97 to 100 atoms): 91 to 182 s each on 16 vCPUs (AMD EPYC).", "r²SCAN optical spectrum in VASP, 4 runs (97 to 100 atoms): 405 to 739 s each on 16 vCPUs (AMD EPYC, Intel Xeon)."]}